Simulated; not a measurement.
{"formula": "Rb3Cu2HgF9", "space_group": "C2", "property": "electric field gradients and quadrupole couplings", "method": {"name": "r²SCAN+U (U = 3 eV on Cu)", "program": "dft", "known_error": "These runs use the DFT code's usual PAW data, as the ground state did."}, "notes": ["The gradients are for atoms at rest. Vzz is the tensor's principal value of largest size. A coupling is the size of eQVzz/h, for the isotope's tabulated quadrupole moment Q (Stone, IAEA, INDC(NDS)-0833, 2021). A site's number counts its element's sites in the structure's order.", "Spin–orbit coupling is left out, which can move the gradients at and beside Hg. In our tests it moved some heavy elements' by next to nothing, and Bi's in Bi₂Se₃ by over half.", "We haven't compared a gradient at Hg with measurement, so the known error doesn't cover it.", "The gradients are those of the magnetic state, whose order, uneven filling of the orbitals or slight distortion can give a site a gradient or an asymmetry that the structure's symmetry forbids. Where it makes a site's atoms differ, the largest is given. An NQR line leaves out the hyperfine field of that order, which would split it.", "The remaining notes are on the crystal's structure and ground state.", "In our tests on five chlorides and bromides, the gap in r²SCAN with a U was up to 1.5 eV too narrow. We have tested no fluoride, whose gap may be several eV too narrow.", "r²SCAN+U can choose the wrong magnetic order, or give one to a crystal that really has none.", "With a U, an order of the d orbitals can distort a crystal far more than it really does."], "caution": "Some of these results are doubtful; see the notes after them.", "structure": {"cell": {"a": 10.263, "b": 6.065, "c": 7.396, "beta": 91.48}, "sites": [["Rb", "2a", 0, 0, 0], ["Rb", "4c", 0.1683, 0.4871, 0.6694], ["Cu", "4c", 0.162, 0.4937, 0.1552], ["Hg", "2b", 0, 0.9781, 0.5], ["F", "2a", 0, 0.5069, 0], ["F", "4c", 0.0823, 0.2367, 0.3223], ["F", "4c", 0.0871, 0.712, 0.3111], ["F", "4c", 0.1832, 0.9886, 0.6856], ["F", "4c", 0.2392, 0.2827, 0.0028]], "relaxed_in": "r²SCAN+U (U = 3 eV on Cu)", "starting_structure": "a calculated one from the Alexandria database"}, "values": {"sites": {"Rb1": {"Vzz_1e21_V_per_m2": 0.85, "asymmetry": 0.68, "isotope": "87Rb", "quadrupole_coupling_size_MHz": 2.74, "highest_NQR_line_MHz": 1.47}, "Rb2": {"Vzz_1e21_V_per_m2": 1.06, "asymmetry": 0.59, "isotope": "87Rb", "quadrupole_coupling_size_MHz": 3.41, "highest_NQR_line_MHz": 1.8}, "Cu": {"Vzz_1e21_V_per_m2": -23.4, "asymmetry": 0.57, "isotope": "63Cu", "quadrupole_coupling_size_MHz": 124, "highest_NQR_line_MHz": 65.4}, "Hg": {"Vzz_1e21_V_per_m2": -4.85, "asymmetry": 0.99, "isotope": "201Hg", "quadrupole_coupling_size_MHz": 45.4, "highest_NQR_line_MHz": 26.2}, "F1": {"Vzz_1e21_V_per_m2": 12.8, "asymmetry": 0.0}, "F2": {"Vzz_1e21_V_per_m2": 10.2, "asymmetry": 0.01}, "F3": {"Vzz_1e21_V_per_m2": 12.8, "asymmetry": 0.05}, "F4": {"Vzz_1e21_V_per_m2": 12.2, "asymmetry": 0.03}, "F5": {"Vzz_1e21_V_per_m2": 10.9, "asymmetry": 0.05}}}, "ground_state": {"method": "r²SCAN+U", "program": "dft", "energy_above_hull_meV_per_atom": 10, "magnetic_order": "antiferromagnetic"}, "notes_on_the_results": {"notes": ["Where the asymmetry is near 1, Vzz's sign and axis say little.", "The remaining notes are on the crystal's structure and ground state.", "The crystal's relaxation began in space group P-3m1 with 15 atoms in the primitive cell, and didn't keep that symmetry.", "The electrons with a U may settle in several states, and this is the lowest that a search found in this cell."]}, "run_times": {"this_property": ["r²SCAN+U single point with electric field gradients (30 atoms, 90 k-points, spin-polarised): 2.6 min on 16 vCPUs (Intel Xeon)."]}}